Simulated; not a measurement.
{"formula": "Li2CdSiO4", "space_group": "Pnma", "property": "effective masses", "method": {"name": "r²SCAN without spin–orbit coupling or phonons, as the bare bands' conductivity masses, averaged over each edge's carriers at 300 K", "program": "The DFT code and BoltzTraP2 26.3.1", "known_error": "We have no test on bands as narrow as its holes', whose masses depend strongly on the functional, and whose real carriers often hop as small polarons, while in our tests the electrons' masses of 12 semiconductors were 8% off HSE06's."}, "notes": ["A carrier's mass is the harmonic mean over directions.", "The distance to the next band is the least at one k-point, among the states within 0.1 eV of the edge.", "Coordinates of k are in the reciprocal axes of the conventional cell.", "The remaining notes are on the crystal's structure and ground state.", "The gap in r²SCAN is typically 20 to 30% too narrow, by our tests."], "structure": {"cell": {"a": 10.64, "b": 6.498, "c": 5.102}, "sites": [["Li", "8d", 0.0881, 0.0001, 0.1718], ["Cd", "4c", 0.1607, 0.25, 0.6719], ["Si", "4c", 0.3423, 0.25, 0.1659], ["O", "4c", 0.1913, 0.25, 0.2403], ["O", "4c", 0.3553, 0.25, 0.8462], ["O", "8d", 0.0895, 0.5472, 0.7909]], "relaxed_in": "r²SCAN", "starting_structure": "a calculated one from the Materials Project"}, "values": {"electron_mass_mₑ": 0.45, "electron_masses_by_direction_mₑ": {"along b": 0.38, "along c": 0.47, "along a": 0.51}, "electron_density_of_states_mass_mₑ": 0.44, "effective_density_of_conduction_states_at_300_K_per_cm3": 7.4e+18, "conduction_bottom_at": "Γ", "distance_to_the_next_conduction_band_eV": 1.18, "hole_mass_mₑ": 4.1, "hole_masses_by_direction_mₑ": {"along c": 2.2, "along b": 5.8, "along a": 9.9}, "hole_density_of_states_mass_mₑ": 11, "effective_density_of_valence_states_at_300_K_per_cm3": 9.5e+20, "valence_top_at": "near k = (0.05, 0.43, 0.42)", "distance_to_the_next_valence_band_eV": 0.0}, "ground_state": {"method": "r²SCAN", "program": "dft", "energy_above_hull_meV_per_atom": 0, "magnetic_order": "none"}, "run_times": {"this_property": ["r²SCAN single point with band energies, 6 runs (32 atoms, 36 k-points): from 11 s (bands at 36 k-points) to 34 s (bands at 320 k-points) on 16 vCPUs (AMD EPYC), summing to 2.3 min.", "r²SCAN single point with band energies (32 atoms, 36 k-points, bands at 1 k-point): 11 s on 4 vCPUs (AMD EPYC).", "BoltzTraP2, band interpolation and Boltzmann transport (32 atoms, 11 bands, 593 irreducible k-points): 22 s on 4 vCPUs (AMD EPYC).", "Together these used 40 vCPU-minutes."]}}